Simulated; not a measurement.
{"formula": "Ca2Ag3AsO6", "space_group": "C2/m", "property": "spin–orbit splittings at the band edges", "method": {"name": "r²SCAN with spin–orbit coupling", "program": "dft", "known_error": "In our tests on 11 semiconductors with no atom heavier than tellurium, r²SCAN's split-off energies were typically 5% under the measured ones (in Carrier and Wei, arXiv:cond-mat/0403409), while its gaps are usually too narrow, and its spin splittings have had only one test against measurement (Sakano et al., arXiv:1205.3005)."}, "notes": ["The bands, and so the gap, were made self-consistent with spin–orbit coupling, with no atom moved.", "The crystal has an inversion, which with time reversal keeps every level twofold, so no band's spins are split.", "Coordinates of k are in the reciprocal axes of the conventional cell.", "The remaining notes are on the crystal's structure and ground state.", "r²SCAN puts Cu's and Ag's filled d levels too high, so such a compound's gap is typically 0.8 to 1.5 eV too narrow, and can close."], "structure": {"cell": {"a": 5.698, "b": 9.957, "c": 6.441, "beta": 108.19}, "sites": [["Ag", "2a", 0, 0, 0], ["Ag", "4g", 0, 0.3586, 0], ["Ca", "4h", 0, 0.1669, 0.5], ["As", "2d", 0, 0.5, 0.5], ["O", "4i", 0.1678, 0, 0.3358], ["O", "8j", 0.078, 0.3629, 0.336]], "relaxed_in": "r²SCAN", "starting_structure": "a calculated one from the Alexandria database"}, "values": {"r²SCAN_gap_without_the_coupling_eV": 1.38, "r²SCAN_gap_with_the_coupling_eV": 1.38, "valence_top_at": "zone-boundary point k = (0, 0, 0.5)", "conduction_bottom_at": "Γ", "valence_spin_splitting_meV": 0, "valence_spin_splitting_coefficient_α_eV_Å": 0, "conduction_spin_splitting_meV": 0, "conduction_spin_splitting_coefficient_α_eV_Å": 0}, "ground_state": {"method": "r²SCAN", "program": "dft", "energy_above_hull_meV_per_atom": 62, "magnetic_order": "none"}, "notes_on_the_results": {"notes": ["Without the coupling, neither edge is a threefold level that lies clear of the other bands, so no split-off energy is given."]}, "run_times": {"this_property": ["r²SCAN+SOC single point with band energies (12 atoms, 4×4×4 k-mesh, with a search for the band edges over many further k-points): 17 s on 16 vCPUs (AMD EPYC)."]}}